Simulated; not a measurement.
{"formula": "MgC2S2O6F6", "space_group": "R-3", "property": "phonon spectrum", "method": {"name": "harmonic phonons by finite displacements in r²SCAN+rVV10", "program": "The DFT code for the forces and phonopy 4.13 for the interpolation, with our own scripts for the force constants and sums", "known_error": "In our tests of r²SCAN on insulators without moments, the highest optical frequency at Γ, without any longitudinal shift, was typically 1.3% from the measured one (91 crystals) and the entropy at 298 K 1.2% (62), with nine in ten within about 6 and 4%, but one soft polar mode was 30% too low."}, "notes": ["The force constants are from frozen waves at 8 distinct wavevectors, on a superlattice that is at least 19 Å across.", "The LO–TO splitting is from Born charges and ε∞ found by perturbation theory with r²SCAN.", "The optical frequencies at Γ are without the shift of the longitudinal modes.", "The sums over the modes are given whether or not the crystal survives to each temperature, and leave out anharmonicity and thermal expansion.", "An instability between the calculated wavevectors could be missed, as could a weak one to a uniform strain.", "The Debye temperature is that of a Debye spectrum with the same mean frequency, and can lie far from the usual one, which rests on the sound waves.", "The dispersion's lines are in the reciprocal axes of the conventional cell, and run from Γ up to the wave that doubles the primitive cell. A point with * is interpolated, which is least sure for the lowest branches, and can make a real mode imaginary. At ζ = 0 the longitudinal modes have their shift for that direction.", "Wavevectors q are in the reciprocal axes of the conventional cell.", "The remaining notes are on the crystal's structure and ground state.", "The gap in r²SCAN+rVV10 is typically 20 to 30% too narrow, by our tests."], "caution": "Some of these results are doubtful; see the notes after them.", "structure": {"cell": {"a": 4.942, "c": 30.427}, "sites": [["Mg", "3a", 0, 0, 0], ["C", "6c", 0, 0, 0.2211], ["S", "6c", 0, 0, 0.2817], ["O", "18f", 0.0301, 0.4039, 0.3734], ["F", "18f", 0.0294, 0.2671, 0.2066]], "relaxed_in": "r²SCAN+rVV10", "starting_structure": "a calculated one from the Materials Cloud three-dimensional crystals database, as copied in the data set Massive Atomic Diversity"}, "values": {"has_imaginary_modes": null, "highest_frequency_cm-1": 1330, "optical_frequencies_at_gamma_cm-1": [58, 58, 60, 60, 63, 71, 118, 118, 135, 192, 216, 216, 228, 235, 235, 283, 300, 300, 350, 368, 368, 383, 383, 426, 522, 522, 523, 523, 586, 586, 593, 593, 616, 652, 768, 770, 1035, 1087, 1163, 1163, 1167, 1167, 1221, 1222, 1243, 1243, 1248, 1248], "highest_longitudinal_frequency_at_gamma_cm-1": 1330, "frequencies_at_zone_boundary_cm-1": {"q = (0, 0, 3/2)": [23, 23, 45, 45, 46, 63, 68, 68, 74, 117, 117, 121, 195, 217, 217, 227, 232, 232, 289, 302, 302, 348, 366, 366, 384, 384, 443, 522, 522, 523, 523, 586, 586, 592, 592, 652, 656, 769, 770, 1088, 1089, 1162, 1162, 1167, 1167, 1223, 1224, 1243, 1243, 1248, 1248], "q = (1/2, 0, 1/2)": [39, 50, 57, 66, 69, 71, 90, 96, 98, 129, 152, 169, 176, 204, 207, 222, 232, 247, 297, 304, 306, 330, 358, 374, 384, 387, 406, 520, 522, 525, 528, 585, 587, 595, 598, 621, 628, 768, 769, 1035, 1036, 1165, 1184, 1190, 1212, 1219, 1222, 1247, 1267, 1288, 1328], "q = (0, 1/2, 1)": [49, 52, 54, 59, 67, 69, 91, 93, 100, 127, 154, 169, 176, 205, 207, 223, 229, 249, 297, 304, 308, 328, 356, 375, 385, 388, 408, 519, 522, 525, 527, 584, 587, 595, 598, 617, 630, 768, 768, 1031, 1040, 1164, 1184, 1189, 1214, 1220, 1223, 1247, 1268, 1284, 1329]}, "dispersion_cm-1": {"(ζ, 0, 0)": {"ζ = 0": [0, 0, 0, 58, 58, 60, 60, 63, 71, 118, 118, 135, 192, 216, 225, 228, 235, 235, 283, 300, 315, 350, 368, 368, 383, 403, 426, 522, 522, 523, 529, 586, 586, 593, 597, 616, 652, 768, 770, 1035, 1087, 1163, 1167, 1167, 1176, 1221, 1222, 1243, 1243, 1248, 1330], "ζ = 3/4": [29, 44, 57, 60, 63, 66, 72, 80, 99, 116, 128, 148, 181, 211, 219, 226, 233, 239, 292, 302, 308, 355, 360, 362, 386, 396, 406, 521, 522, 525, 527, 585, 589, 594, 595, 627, 638, 768, 769, 1042, 1053, 1163, 1176, 1179, 1201, 1219, 1223, 1244, 1259, 1273, 1318], "ζ = 3/2": [49, 52, 54, 59, 67, 69, 91, 93, 100, 127, 154, 169, 176, 205, 207, 223, 229, 249, 297, 304, 308, 328, 356, 375, 385, 388, 408, 519, 522, 525, 527, 584, 587, 595, 598, 617, 630, 768, 768, 1031, 1040, 1164, 1184, 1189, 1214, 1220, 1223, 1247, 1268, 1284, 1329]}, "(ζ, ζ, 0)": {"ζ = 0": [0, 0, 0, 58, 58, 60, 60, 63, 71, 118, 118, 135, 192, 216, 225, 228, 235, 235, 283, 300, 315, 350, 368, 368, 383, 403, 426, 522, 522, 523, 529, 586, 586, 593, 597, 616, 652, 768, 770, 1035, 1087, 1163, 1167, 1167, 1176, 1221, 1222, 1243, 1243, 1248, 1330], "ζ = 1/3*": [43, 54, 59, 66, 67, 71, 98, 99, 131, 145, 147, 158, 178, 178, 201, 233, 237, 248, 300, 302, 304, 348, 350, 374, 380, 389, 390, 521, 524, 525, 527, 588, 590, 591, 597, 623, 623, 768, 768, 1033, 1033, 1177, 1185, 1188, 1213, 1219, 1219, 1271, 1272, 1275, 1324], "ζ = 1/2": [49, 52, 54, 59, 67, 69, 91, 93, 100, 127, 154, 169, 176, 205, 207, 223, 229, 249, 297, 304, 308, 328, 356, 375, 385, 388, 408, 519, 522, 525, 527, 584, 587, 595, 598, 617, 630, 768, 768, 1031, 1040, 1164, 1184, 1189, 1214, 1220, 1223, 1247, 1268, 1284, 1329]}, "(0, 0, ζ)": {"ζ = 0": [0, 0, 0, 58, 58, 60, 60, 63, 71, 118, 118, 135, 196, 216, 216, 228, 235, 235, 284, 300, 300, 350, 368, 368, 383, 383, 443, 522, 522, 523, 523, 586, 586, 593, 593, 652, 657, 768, 770, 1087, 1090, 1163, 1163, 1167, 1167, 1222, 1224, 1243, 1243, 1248, 1248], "ζ = 3/4*": [15, 15, 31, 50, 50, 63, 66, 66, 72, 118, 118, 129, 195, 216, 216, 228, 233, 233, 287, 301, 301, 349, 367, 367, 384, 384, 443, 522, 522, 523, 523, 586, 586, 593, 593, 652, 656, 769, 770, 1087, 1090, 1162, 1162, 1167, 1167, 1223, 1224, 1243, 1243, 1248, 1248], "ζ = 3/2": [23, 23, 45, 45, 46, 63, 68, 68, 74, 117, 117, 121, 195, 217, 217, 227, 232, 232, 289, 302, 302, 348, 366, 366, 384, 384, 443, 522, 522, 523, 523, 586, 586, 592, 592, 652, 656, 769, 770, 1088, 1089, 1162, 1162, 1167, 1167, 1223, 1224, 1243, 1243, 1248, 1248]}}, "density_of_states": {"bin_width_cm-1": 100, "percent_of_modes": [16, 11, 11, 14, 1, 16, 4, 4, 0, 0, 4, 6, 11, 2]}, "mean_frequency_cm-1": 532, "mean_frequency_by_element_cm-1": {"Mg": 321, "C": 971, "S": 687, "O": 522, "F": 378}, "debye_temperature_of_the_mean_frequency_K": 1020, "widest_gap_cm-1": 261, "branch_groups": [{"branches": 18, "range_cm-1": [0, 249], "kinetic_energy_percent": {"F": 47, "O": 37}}, {"branches": 3, "range_cm-1": [283, 315], "kinetic_energy_percent": {"F": 43, "Mg": 35, "O": 16}}, {"branches": 6, "range_cm-1": [328, 443], "kinetic_energy_percent": {"O": 48, "F": 25, "Mg": 19}}, {"branches": 4, "range_cm-1": [519, 529], "kinetic_energy_percent": {"F": 59, "O": 30}}, {"branches": 4, "range_cm-1": [585, 598], "kinetic_energy_percent": {"O": 45, "F": 31, "S": 17}}, {"branches": 2, "range_cm-1": [616, 657], "kinetic_energy_percent": {"S": 44, "O": 36, "F": 14}}, {"branches": 2, "range_cm-1": [768, 770], "kinetic_energy_percent": {"F": 74}}, {"branches": 2, "range_cm-1": [1031, 1090], "kinetic_energy_percent": {"O": 62, "C": 22, "F": 11}}, {"branches": 6, "range_cm-1": [1162, 1224], "kinetic_energy_percent": {"C": 64, "F": 20, "O": 10}}, {"branches": 4, "range_cm-1": [1243, 1330], "kinetic_energy_percent": {"O": 54, "S": 40}}], "zero_point_energy_meV_per_atom": 98.8, "vibrational_free_energy_meV_per_atom": {"50 K": 98, "100 K": 96, "200 K": 86, "298 K": 69, "600 K": -11, "1000 K": -167}, "vibrational_entropy_J_per_K_mol_atoms": {"50 K": 2.6, "100 K": 6.4, "200 K": 13.2, "298 K": 18.7, "600 K": 31.6, "1000 K": 42.9}, "isochoric_heat_capacity_J_per_K_mol_atoms": {"50 K": 3.9, "100 K": 7.4, "200 K": 12.3, "298 K": 15.6, "600 K": 20.9, "1000 K": 23.2}, "isochoric_specific_heat_at_298_K_J_per_g_K": 0.822, "mean_on_site_force_constant_N_per_m": {"Mg": 168, "C": 773, "S": 1281, "O": 406, "F": 282}, "rms_displacement_along_one_axis_at_298_K_Å": null, "rms_displacement_along_one_axis_at_0_K_Å": null, "rms_displacement_by_axis_at_298_K_Å": null}, "ground_state": {"method": "r²SCAN+rVV10", "program": "dft", "energy_above_hull_meV_per_atom": 144, "magnetic_order": "none"}, "notes_on_the_results": {"notes": ["The zone's boundary is listed only where a wave doubles the cell. The softest mode there has 37% of its kinetic energy on O, 24% on F and 24% on S, and moves the atoms mostly perpendicular to c.", "A mode at Γ or on the zone's boundary is too soft, beside the calculation's noise, to be sure of its frequency or that it's real, so the displacements are unsettled and may be far off, and the sums at 50 to 200 K are less sure than the rest."]}, "run_times": {"this_property": ["r²SCAN+rVV10 single point (17 atoms, 128 k-points): 20 s on 4 vCPUs (AMD EPYC).", "r²SCAN+rVV10 single point, 27 runs: from 9 s (17 atoms, 128 k-points) to 26 s (34 atoms, 64 k-points) on 16 vCPUs (AMD EPYC), summing to 7.0 min.", "r²SCAN+rVV10 single point, 158 runs: from 13 s (34 atoms, 64 k-points) to 1.9 min (68 atoms, 32 k-points) on 16 vCPUs, summing to 86 min.", "r²SCAN DFPT permittivity and Born charges with their ground state (17 atoms, 49 k-points, further k-points of its own for the field's response): 9 s on 16 vCPUs (AMD EPYC).", "phonopy, phonon spectrum and thermal properties from given force constants (17 atoms): 9 s on 4 vCPUs (AMD EPYC).", "phonopy, phonon density of states from given force constants (17 atoms): 5 s on 4 vCPUs (AMD EPYC).", "phonopy, phonon dispersion from given force constants (17 atoms): 2 s on 4 vCPUs (AMD EPYC).", "Together these used 25 vCPU-hours."]}}